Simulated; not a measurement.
{"pair": "Cr–Te", "atomic_numbers": [24, 52], "series": ["Short-range repulsion between Cr and another atom", "Short-range repulsion between Te and another atom"], "about": "The energy of two neutral atoms as they're pushed together, over that of the separate atoms in the same method. It sets how an ion scatters and slows in plasma etching, sputtering and implantation. Each value is that of the lowest electronic state found with the nuclei at rest. A real collision can be too fast to stay in that state, and can eject electrons, and in a solid the neighbours change the last few eV.", "method": "All-electron calculations in PySCF, spin-unrestricted, with scalar relativity (spin-free X2C), Gaussian nuclei, density fitting and no spin–orbit coupling. The basis is Dyall's uncontracted all-electron triple-zeta one, to which we added even-tempered diffuse functions, and d and f functions in its gaps. It has no counterpoise correction. Of the functionals, r²SCAN is the main one, and only ωB97M-V has a term for dispersion.", "search": "At each distance r²SCAN searched the spins and the numbers of filled σ, π, δ and φ orbitals, in the like double-zeta basis, with real orbitals and the symmetry C2v. It moved one electron at a time, tried the neighbouring distances' configurations and orbitals, and tried opposite spins on the two atoms. The other methods ranked up to twelve of its configurations within 2 eV of its lowest, in that basis. Its own lowest few and each of theirs were then run in the triple-zeta basis, where each method gives its lowest. They all start from r²SCAN's orbitals, so they can miss a state that it puts higher or lacks, as where Hartree–Fock would part the two spins further, or slide into another of the same symmetry. No solution's stability was tested, so one may be a saddle point, and too high. For each free atom, up to eight within 2 eV were run in every method. A d-block atom was also run from every high-spin filling of its s and d orbitals, and of their hybrids. Under about 100 eV, Hartree–Fock then made a like search of its own for the pair, and gives the lower of its two results. MP2 and CCSD(T) weren't run on that search's states.", "correlated_methods": "CCSD(T) is unrestricted MP2 in the triple-zeta basis, plus the difference between CCSD(T) and MP2 in the double-zeta one, without its highest empty orbitals. For the pair it's the lowest over the configurations that are lowest in r²SCAN, ωB97M-V or MP2. A run with an amplitude over 0.6 has broken down, and isn't counted, for the pair or for an atom. CCSD(T) also needs the same Hartree–Fock determinant in both bases. So under 100 eV it isn't given where a jump in the difference between their MP2 correlation energies suggests otherwise, as at about 0.2% of points. MP2 and CCSD(T) correlate the outer 28 of the 76 electrons, and are given only at distances where a gap still lies between those and the rest. In MP2 tests of four heavy pairs that freeze shallow shells, that raised the repulsion by up to 4% at 20 to 110 eV, and by up to 16% at a few eV.", "formulas": "ZBL, Kr–C and Molière aren't calculations of this pair. They're the general screened Coulomb formulas that simulators of sputtering and implantation use, with the last two on Firsov's screening length, as in SDTrimSP's manual (Mutzke et al., report IPP 2019-02).", "numerical_checks": "A sample of 89 pairs was searched again, about twice as widely. Atoms with open d shells are the hardest to search, and there is one such atom in 39 of those pairs, and two in 14. Of the sample's 1845 distances, the second search was over 0.05 eV lower at 5 (at worst by 0.08 eV, for Mg–La at 2.2 Å, or 4% of its energy of 2.11 eV), and the first at 4 (at worst by 0.12 eV, for Br–Zr at 2 Å, or 7.1% of its energy of -1.67 eV). At 24 test geometries of 12 pairs, a much finer grid, exact integrals on the same density, and dropping fewer nearly dependent functions each moved r²SCAN's repulsion by at most 0.004 eV, and at most 0.7%.", "lab_check": "This sort of pair hasn't been checked against measurements, which we have only for pairs of noble gases. Pairs of noble gases missed our check against 26 curves of 14 pairs, which were fitted to the scattering of fast beams between 1954 and 1974, and mostly come from one review (Leonas, Sov. Phys. Usp. 15, 266 (1973)). At the middles of those curves, from 0.4 to 78 eV, r²SCAN's closest approach is off by a mean 5.4% (the mark was 5%, the signed mean is +3.7% and the worst 13%), CCSD(T)'s by 5.4% and the ZBL formula's by 9.7%. In its changes between pairs, of a mean 0.61 Å, r²SCAN is off by 21% (the mark was a third), with the right sign in 219 of the 222 over 0.1 Å.", "free_atoms_in_r²SCAN": {"Cr": {"spin": 6, "highest_filled_level_eV": -3.82}, "Te": {"spin": 2, "highest_filled_level_eV": -5.5}}, "energies_eV": [{"distance_Å": 0.3, "r²SCAN": 7963.7, "LDA": 7942.1, "PBE0": 7959.2, "ωB97M-V": 7963.4, "Hartree–Fock": 7975.5, "ZBL": 8067.9, "Kr–C": 7809.7, "Molière": 8185.7}, {"distance_Å": 0.35, "r²SCAN": 5378.4, "LDA": 5360.2, "PBE0": 5375.2, "ωB97M-V": 5378.7, "Hartree–Fock": 5390.4, "ZBL": 5434.5, "Kr–C": 5267.8, "Molière": 5761.5}, {"distance_Å": 0.4, "r²SCAN": 3778.9, "LDA": 3762.0, "PBE0": 3775.6, "ωB97M-V": 3778.9, "Hartree–Fock": 3789.3, "ZBL": 3787.0, "Kr–C": 3666.8, "Molière": 4184.7}, {"distance_Å": 0.45, "r²SCAN": 2738.5, "LDA": 2724.5, "PBE0": 2736.4, "ωB97M-V": 2739.6, "Hartree–Fock": 2749.8, "ZBL": 2711.8, "Kr–C": 2617.9, "Molière": 3108.7}, {"distance_Å": 0.5, "r²SCAN": 2008.1, "LDA": 1995.9, "PBE0": 2006.3, "ωB97M-V": 2008.7, "Hartree–Fock": 2018.4, "ZBL": 1985.4, "Kr–C": 1908.7, "Molière": 2347.9}, {"distance_Å": 0.6, "r²SCAN": 1087.1, "LDA": 1078.0, "PBE0": 1086.1, "ωB97M-V": 1088.1, "Hartree–Fock": 1096.4, "ZBL": 1121.2, "Kr–C": 1067.4, "Molière": 1387.2}, {"distance_Å": 0.7, "r²SCAN": 632.3, "LDA": 625.1, "PBE0": 631.9, "ωB97M-V": 633.4, "Hartree–Fock": 641.8, "ZBL": 667.2, "Kr–C": 629.0, "Molière": 846.3}, {"distance_Å": 0.8, "r²SCAN": 394.9, "LDA": 388.9, "PBE0": 394.8, "ωB97M-V": 396.0, "Hartree–Fock": 404.4, "ZBL": 412.7, "Kr–C": 385.4, "Molière": 527.9}, {"distance_Å": 0.9, "r²SCAN": 257.9, "LDA": 252.8, "PBE0": 257.8, "ωB97M-V": 258.7, "Hartree–Fock": 266.5, "ZBL": 263.2, "Kr–C": 243.1, "Molière": 334.6}, {"distance_Å": 1.0, "r²SCAN": 170.3, "LDA": 165.6, "PBE0": 170.2, "ωB97M-V": 170.8, "Hartree–Fock": 178.3, "MP2": 171.0, "CCSD(T)": 172.1, "ZBL": 172.1, "Kr–C": 156.7, "Molière": 214.8}, {"distance_Å": 1.1, "r²SCAN": 111.7, "LDA": 108.0, "PBE0": 112.0, "ωB97M-V": 112.3, "Hartree–Fock": 118.6, "MP2": 110.5, "CCSD(T)": 113.0, "ZBL": 114.9, "Kr–C": 102.8, "Molière": 139.3}, {"distance_Å": 1.2, "r²SCAN": 73.23, "LDA": 69.86, "PBE0": 73.48, "ωB97M-V": 73.65, "Hartree–Fock": 78.18, "MP2": 71.22, "CCSD(T)": 73.96, "ZBL": 78.21, "Kr–C": 68.23, "Molière": 91.12}, {"distance_Å": 1.3, "r²SCAN": 47.89, "LDA": 45.49, "PBE0": 48.08, "ωB97M-V": 48.39, "Hartree–Fock": 51.73, "MP2": 47.76, "CCSD(T)": 48.16, "ZBL": 54.16, "Kr–C": 45.77, "Molière": 60.01}, {"distance_Å": 1.4, "r²SCAN": 31.32, "LDA": 29.18, "PBE0": 31.51, "ωB97M-V": 31.74, "Hartree–Fock": 34.74, "MP2": 31.17, "CCSD(T)": 31.48, "ZBL": 38.09, "Kr–C": 30.95, "Molière": 39.75}, {"distance_Å": 1.5, "r²SCAN": 20.52, "LDA": 18.14, "PBE0": 20.71, "ωB97M-V": 20.82, "Hartree–Fock": 23.61, "MP2": 20.32, "CCSD(T)": 20.56, "ZBL": 27.18, "Kr–C": 21.06, "Molière": 26.47}, {"distance_Å": 1.6, "r²SCAN": 12.81, "LDA": 10.56, "PBE0": 13.04, "ωB97M-V": 13.06, "Hartree–Fock": 16.14, "MP2": 12.6, "CCSD(T)": 12.82, "ZBL": 19.66, "Kr–C": 14.41, "Molière": 17.7}, {"distance_Å": 1.8, "r²SCAN": 3.811, "LDA": 2.12, "PBE0": 4.052, "ωB97M-V": 4.119, "Hartree–Fock": 7.233, "MP2": 3.977, "CCSD(T)": 3.856, "ZBL": 10.65, "Kr–C": 6.838, "Molière": 8.009}, {"distance_Å": 2.0, "r²SCAN": -0.228, "LDA": -1.599, "PBE0": -0.005, "ωB97M-V": 0.039, "Hartree–Fock": 2.624, "MP2": 0.06, "CCSD(T)": -0.159, "ZBL": 5.996, "Kr–C": 3.288, "Molière": 3.669}, {"distance_Å": 2.2, "r²SCAN": -1.86, "LDA": -2.968, "PBE0": -1.668, "ωB97M-V": -1.642, "Hartree–Fock": 0.423, "MP2": -1.514, "CCSD(T)": -1.755, "ZBL": 3.485, "Kr–C": 1.598, "Molière": 1.698}], "closest_approach": {"about": "The turning point of a head-on collision with that energy in the centre-of-mass frame, by interpolating each method's energies.", "values": [{"energy_eV": 1, "distance_Å": {"r²SCAN": 1.918, "LDA": 1.844, "PBE0": 1.932, "ωB97M-V": 1.935, "Hartree–Fock": 2.118, "MP2": 1.933, "CCSD(T)": 1.922, "ZBL": 2.694, "Kr–C": 2.331, "Molière": 2.339}, "formulas'_errors_in_%_of_r²SCAN's_distance": {"ZBL": 40.4, "Kr–C": 21.5, "Molière": 21.9}, "of_the_methods_but_Hartree–Fock": {"spread_in_%_of_r²SCAN's_distance": 4.7, "against_ZBL": "all stop the atoms closer together"}}, {"energy_eV": 3, "distance_Å": {"r²SCAN": 1.829, "LDA": 1.769, "PBE0": 1.838, "ωB97M-V": 1.841, "Hartree–Fock": 1.978, "MP2": 1.837, "CCSD(T)": 1.831, "ZBL": 2.257, "Kr–C": 2.025, "Molière": 2.052}, "formulas'_errors_in_%_of_r²SCAN's_distance": {"ZBL": 23.4, "Kr–C": 10.7, "Molière": 12.2}, "of_the_methods_but_Hartree–Fock": {"spread_in_%_of_r²SCAN's_distance": 3.9, "against_ZBL": "all stop the atoms closer together"}}, {"energy_eV": 10, "distance_Å": {"r²SCAN": 1.647, "LDA": 1.609, "PBE0": 1.652, "ωB97M-V": 1.652, "Hartree–Fock": 1.723, "MP2": 1.645, "CCSD(T)": 1.648, "ZBL": 1.821, "Kr–C": 1.698, "Molière": 1.744}, "formulas'_errors_in_%_of_r²SCAN's_distance": {"ZBL": 10.5, "Kr–C": 3.0, "Molière": 5.8}, "of_the_methods_but_Hartree–Fock": {"spread_in_%_of_r²SCAN's_distance": 2.6, "against_ZBL": "all stop the atoms closer together"}}, {"energy_eV": 30, "distance_Å": {"r²SCAN": 1.41, "LDA": 1.394, "PBE0": 1.412, "ωB97M-V": 1.414, "Hartree–Fock": 1.438, "MP2": 1.409, "CCSD(T)": 1.411, "ZBL": 1.47, "Kr–C": 1.408, "Molière": 1.469}, "formulas'_errors_in_%_of_r²SCAN's_distance": {"ZBL": 4.3, "Kr–C": -0.2, "Molière": 4.2}, "of_the_methods_but_Hartree–Fock": {"spread_in_%_of_r²SCAN's_distance": 1.4, "against_ZBL": "all stop the atoms closer together"}}, {"energy_eV": 100, "distance_Å": {"r²SCAN": 1.126, "LDA": 1.118, "PBE0": 1.127, "ωB97M-V": 1.128, "Hartree–Fock": 1.141, "MP2": 1.123, "CCSD(T)": 1.129, "ZBL": 1.136, "Kr–C": 1.107, "Molière": 1.178}, "formulas'_errors_in_%_of_r²SCAN's_distance": {"ZBL": 0.8, "Kr–C": -1.8, "Molière": 4.6}, "of_the_methods_but_Hartree–Fock": {"spread_in_%_of_r²SCAN's_distance": 1.0, "against_ZBL": "all stop the atoms closer together"}}, {"energy_eV": 300, "distance_Å": {"r²SCAN": 0.864, "LDA": 0.86, "PBE0": 0.864, "ωB97M-V": 0.865, "Hartree–Fock": 0.871, "ZBL": 0.87, "Kr–C": 0.854, "Molière": 0.924}, "formulas'_errors_in_%_of_r²SCAN's_distance": {"ZBL": 0.7, "Kr–C": -1.2, "Molière": 7.0}, "of_the_methods_but_Hartree–Fock": {"spread_in_%_of_r²SCAN's_distance": 0.6, "against_ZBL": "all stop the atoms closer together"}}, {"energy_eV": 1000, "distance_Å": {"r²SCAN": 0.615, "LDA": 0.613, "PBE0": 0.614, "ωB97M-V": 0.615, "Hartree–Fock": 0.616, "ZBL": 0.621, "Kr–C": 0.612, "Molière": 0.666}, "formulas'_errors_in_%_of_r²SCAN's_distance": {"ZBL": 1.1, "Kr–C": -0.5, "Molière": 8.3}, "of_the_methods_but_Hartree–Fock": {"spread_in_%_of_r²SCAN's_distance": 0.3, "against_ZBL": "all stop the atoms closer together"}}, {"energy_eV": 3000, "distance_Å": {"r²SCAN": 0.4356, "LDA": 0.4348, "PBE0": 0.4354, "ωB97M-V": 0.4356, "Hartree–Fock": 0.4362, "ZBL": 0.4345, "Kr–C": 0.4294, "Molière": 0.4562}, "formulas'_errors_in_%_of_r²SCAN's_distance": {"ZBL": -0.2, "Kr–C": -1.4, "Molière": 4.7}, "of_the_methods_but_Hartree–Fock": {"spread_in_%_of_r²SCAN's_distance": 0.2, "against_ZBL": "all stop the atoms farther apart"}}]}, "momentum_transfer_cross_section": {"about": "The classical scattering integral of 1 − cos θ over the impact area, at that energy in the centre-of-mass frame, by our own quadrature. A calculated curve counts only where it's positive, so the pair's attraction is left out. The nuclear stopping is the energy that the moving atom loses to one at rest, integrated over the impact area, and so is that area times half its loss in a head-on collision. It's for the elements' mean masses, and leaves out electronic stopping.", "values": [{"energy_eV": 100, "area_Å²": {"r²SCAN": 4.64, "LDA": 4.56, "PBE0": 4.64, "ωB97M-V": 4.65, "Hartree–Fock": 4.74, "MP2": 4.6, "CCSD(T)": 4.65, "ZBL": 4.73, "Kr–C": 4.47, "Molière": 4.99}, "formulas'_errors_in_%_of_r²SCAN's_area": {"ZBL": 2.1, "Kr–C": -3.7, "Molière": 7.6}, "nuclear_stopping": {"Cr on Te": {"energy_in_the_laboratory_eV": 141, "eV_Å²": {"r²SCAN": 268.0, "ZBL": 274.0}}, "Te on Cr": {"energy_in_the_laboratory_eV": 345, "eV_Å²": {"r²SCAN": 659.0, "ZBL": 673.0}}}}, {"energy_eV": 300, "area_Å²": {"r²SCAN": 2.86, "LDA": 2.83, "PBE0": 2.86, "ωB97M-V": 2.86, "Hartree–Fock": 2.91, "ZBL": 2.85, "Kr–C": 2.74, "Molière": 3.18}, "formulas'_errors_in_%_of_r²SCAN's_area": {"ZBL": -0.1, "Kr–C": -4.0, "Molière": 11.2}, "nuclear_stopping": {"Cr on Te": {"energy_in_the_laboratory_eV": 422, "eV_Å²": {"r²SCAN": 496.0, "ZBL": 496.0}}, "Te on Cr": {"energy_in_the_laboratory_eV": 1036, "eV_Å²": {"r²SCAN": 1220.0, "ZBL": 1220.0}}}}, {"energy_eV": 1000, "area_Å²": {"r²SCAN": 1.48, "LDA": 1.47, "PBE0": 1.48, "ωB97M-V": 1.48, "Hartree–Fock": 1.49, "ZBL": 1.51, "Kr–C": 1.46, "Molière": 1.74}, "formulas'_errors_in_%_of_r²SCAN's_area": {"ZBL": 2.2, "Kr–C": -1.0, "Molière": 17.4}, "nuclear_stopping": {"Cr on Te": {"energy_in_the_laboratory_eV": 1407, "eV_Å²": {"r²SCAN": 857.0, "ZBL": 876.0}}, "Te on Cr": {"energy_in_the_laboratory_eV": 3454, "eV_Å²": {"r²SCAN": 2100.0, "ZBL": 2150.0}}}}, {"energy_eV": 3000, "area_Å²": {"r²SCAN": 0.773, "LDA": 0.77, "PBE0": 0.772, "ωB97M-V": 0.773, "Hartree–Fock": 0.775, "ZBL": 0.773, "Kr–C": 0.753, "Molière": 0.876}, "formulas'_errors_in_%_of_r²SCAN's_area": {"ZBL": 0.0, "Kr–C": -2.5, "Molière": 13.3}, "nuclear_stopping": {"Cr on Te": {"energy_in_the_laboratory_eV": 4222, "eV_Å²": {"r²SCAN": 1340.0, "ZBL": 1340.0}}, "Te on Cr": {"energy_in_the_laboratory_eV": 10362, "eV_Å²": {"r²SCAN": 3290.0, "ZBL": 3300.0}}}}]}, "electronic_states": {"about": "In r²SCAN. The screening is the energy as a share of the bare nuclei's repulsion. The spin is the excess of electrons with one spin over those with the other, or 2S. Where S² is well over S(S + 1), the determinant mixes several spin states, and its spin needn't be the true ground state's. Other methods' spins are given where their lowest configuration's differs. A dipole is positive if the second atom's end is. The next configuration's energy is over the lowest's, and is given only where one that was run lies within 1 eV. It has to differ in its numbers of σ, π, δ or φ electrons, or of doubly filled orbitals.", "values": [{"distance_Å": 0.3, "screening": 0.133, "electrons": "30 σ, 32 π, 12 δ, 2 φ", "spin": 0, "S²": 1.0, "highest_filled_level_eV": -6.22, "dipole_D": 2.01, "spin_in_other_methods": {"LDA": 2, "PBE0": 2, "ωB97M-V": 2}, "starts_tried": 10}, {"distance_Å": 0.35, "screening": 0.105, "electrons": "30 σ, 32 π, 12 δ, 2 φ", "spin": 0, "S²": 1.0, "highest_filled_level_eV": -4.22, "dipole_D": 1.88, "next_configuration_eV": 0.93, "starts_tried": 19}, {"distance_Å": 0.4, "screening": 0.0841, "electrons": "31 σ, 33 π, 12 δ", "spin": 2, "S²": 2.01, "highest_filled_level_eV": -5.26, "dipole_D": 0.09, "next_configuration_eV": 0.74, "starts_tried": 19}, {"distance_Å": 0.45, "screening": 0.0686, "electrons": "30 σ, 34 π, 12 δ", "spin": 4, "S²": 6.01, "highest_filled_level_eV": -5.25, "dipole_D": -0.87, "spin_in_other_methods": {"ωB97M-V": 2}, "next_configuration_eV": 0.88, "starts_tried": 16}, {"distance_Å": 0.5, "screening": 0.0559, "electrons": "31 σ, 33 π, 12 δ", "spin": 2, "S²": 2.01, "highest_filled_level_eV": -5.05, "dipole_D": -1.09, "starts_tried": 18}, {"distance_Å": 0.6, "screening": 0.0363, "electrons": "31 σ, 33 π, 12 δ", "spin": 2, "S²": 2.01, "highest_filled_level_eV": -4.29, "dipole_D": -0.71, "next_configuration_eV": 0.98, "starts_tried": 17}, {"distance_Å": 0.7, "screening": 0.0246, "electrons": "31 σ, 33 π, 12 δ", "spin": 2, "S²": 2.02, "highest_filled_level_eV": -4.37, "dipole_D": 0.12, "next_configuration_eV": 0.1, "starts_tried": 15}, {"distance_Å": 0.8, "screening": 0.0176, "electrons": "30 σ, 34 π, 12 δ", "spin": 2, "S²": 2.01, "highest_filled_level_eV": -4.6, "dipole_D": -3.01, "starts_tried": 15}, {"distance_Å": 0.9, "screening": 0.0129, "electrons": "30 σ, 34 π, 12 δ", "spin": 2, "S²": 2.0, "highest_filled_level_eV": -5.81, "dipole_D": -3.01, "starts_tried": 16}, {"distance_Å": 1.0, "screening": 0.00948, "electrons": "30 σ, 34 π, 12 δ", "spin": 2, "S²": 2.01, "highest_filled_level_eV": -5.12, "dipole_D": -2.24, "starts_tried": 20}, {"distance_Å": 1.1, "screening": 0.00684, "electrons": "31 σ, 34 π, 11 δ", "spin": 4, "S²": 6.01, "highest_filled_level_eV": -5.27, "dipole_D": -0.8, "spin_in_other_methods": {"LDA": 2, "MP2": 0}, "next_configuration_eV": 0.6, "starts_tried": 23}, {"distance_Å": 1.2, "screening": 0.00489, "electrons": "31 σ, 34 π, 11 δ", "spin": 4, "S²": 6.01, "highest_filled_level_eV": -4.26, "dipole_D": -0.54, "spin_in_other_methods": {"LDA": 0, "MP2": 0}, "next_configuration_eV": 0.32, "starts_tried": 53}, {"distance_Å": 1.3, "screening": 0.00346, "electrons": "32 σ, 34 π, 10 δ", "spin": 6, "S²": 12.02, "highest_filled_level_eV": -4.93, "dipole_D": 0.01, "spin_in_other_methods": {"LDA": 4}, "next_configuration_eV": 0.53, "starts_tried": 40}, {"distance_Å": 1.4, "screening": 0.00244, "electrons": "32 σ, 34 π, 10 δ", "spin": 6, "S²": 12.02, "highest_filled_level_eV": -4.66, "dipole_D": -0.66, "spin_in_other_methods": {"LDA": 4}, "next_configuration_eV": 0.5, "starts_tried": 37}, {"distance_Å": 1.5, "screening": 0.00171, "electrons": "32 σ, 34 π, 10 δ", "spin": 6, "S²": 12.02, "highest_filled_level_eV": -4.44, "dipole_D": -1.12, "spin_in_other_methods": {"LDA": 2, "ωB97M-V": 4, "MP2": 2, "CCSD(T)": 4}, "next_configuration_eV": 0.1, "starts_tried": 41}, {"distance_Å": 1.6, "screening": 0.00114, "electrons": "33 σ, 33 π, 10 δ", "spin": 4, "S²": 6.11, "highest_filled_level_eV": -4.28, "dipole_D": -2.2, "spin_in_other_methods": {"LDA": 2, "ωB97M-V": 2, "MP2": 2}, "next_configuration_eV": 0.38, "starts_tried": 36}, {"distance_Å": 1.8, "screening": 0.000382, "electrons": "33 σ, 33 π, 10 δ", "spin": 4, "S²": 6.17, "highest_filled_level_eV": -4.24, "dipole_D": -3.0, "next_configuration_eV": 0.73, "starts_tried": 32}, {"distance_Å": 2.0, "screening": -2.53e-05, "electrons": "33 σ, 33 π, 10 δ", "spin": 4, "S²": 6.29, "highest_filled_level_eV": -4.37, "dipole_D": -3.66, "starts_tried": 32}, {"distance_Å": 2.2, "screening": -0.000228, "electrons": "33 σ, 33 π, 10 δ", "spin": 4, "S²": 6.47, "highest_filled_level_eV": -4.47, "dipole_D": -4.2, "starts_tried": 32}]}, "convergence_with_the_basis": [{"distance_Å": 0.45, "r²SCAN_eV": {"double_zeta": 2783.5, "triple_zeta": 2738.5, "quadruple_zeta": 2731.1}, "triple_over_quadruple_in_%": 0.3}, {"distance_Å": 0.9, "r²SCAN_eV": {"double_zeta": 263.3, "triple_zeta": 257.9, "quadruple_zeta": 257.0}, "triple_over_quadruple_in_%": 0.3}, {"distance_Å": 1.4, "r²SCAN_eV": {"double_zeta": 31.55, "triple_zeta": 31.32, "quadruple_zeta": 31.25}, "triple_over_quadruple_in_%": 0.2}, {"distance_Å": 1.8, "r²SCAN_eV": {"double_zeta": 3.737, "triple_zeta": 3.811, "quadruple_zeta": 3.786}, "triple_over_quadruple_in_%": 0.6}], "against_VASP": {"about": "How close VASP's PAW files can come. These are other runs than those above: r²SCAN without spin and with Fermi smearing of 0.3 eV, for the pair and its atoms, so that both codes treat spin and occupations alike. The values are free energies. VASP had its PBE-made files, a cubic box of 11 Å and the stated cutoff. Its error is against PySCF with all electrons, and includes those of its frozen cores, its overlapping spheres, its cutoff and its box, and that of PySCF's basis. The box's reached 3.5% in tests with Cs, at 3 eV. VASP's error is given as a percentage only where the all-electron repulsion is over 3 eV. A null is a run that didn't converge or finish, as VASP's may not where its spheres overlap far.", "values": [{"distance_Å": 1.0, "all_electrons_eV": 165.9, "VASP_eV": {"Cr and Te at 400 eV": 29.93, "Cr_pv and Te at 400 eV": 43.2, "Cr_sv_GW and Te_sv_GW at 900 eV": 172.4}, "error_in_%": {"Cr and Te at 400 eV": -82.0, "Cr_pv and Te at 400 eV": -74.0, "Cr_sv_GW and Te_sv_GW at 900 eV": 3.9}}, {"distance_Å": 1.1, "all_electrons_eV": 107.5, "VASP_eV": {"Cr and Te at 400 eV": 25.08, "Cr_pv and Te at 400 eV": 33.84, "Cr_sv_GW and Te_sv_GW at 900 eV": 108.0}, "error_in_%": {"Cr and Te at 400 eV": -76.7, "Cr_pv and Te at 400 eV": -68.5, "Cr_sv_GW and Te_sv_GW at 900 eV": 0.5}}, {"distance_Å": 1.2, "all_electrons_eV": 68.9, "VASP_eV": {"Cr and Te at 400 eV": 21.99, "Cr_pv and Te at 400 eV": 28.35, "Cr_sv_GW and Te_sv_GW at 900 eV": 69.78}, "error_in_%": {"Cr and Te at 400 eV": -68.1, "Cr_pv and Te at 400 eV": -58.8, "Cr_sv_GW and Te_sv_GW at 900 eV": 1.3}}, {"distance_Å": 1.3, "all_electrons_eV": 44.46, "VASP_eV": {"Cr and Te at 400 eV": 19.11, "Cr_pv and Te at 400 eV": 23.73, "Cr_sv_GW and Te_sv_GW at 900 eV": 45.25}, "error_in_%": {"Cr and Te at 400 eV": -57.0, "Cr_pv and Te at 400 eV": -46.6, "Cr_sv_GW and Te_sv_GW at 900 eV": 1.8}}, {"distance_Å": 1.4, "all_electrons_eV": 28.29, "VASP_eV": {"Cr and Te at 400 eV": 15.28, "Cr_pv and Te at 400 eV": 18.44, "Cr_sv_GW and Te_sv_GW at 900 eV": 28.55}, "error_in_%": {"Cr and Te at 400 eV": -46.0, "Cr_pv and Te at 400 eV": -34.8, "Cr_sv_GW and Te_sv_GW at 900 eV": 0.9}}, {"distance_Å": 1.5, "all_electrons_eV": 16.96, "VASP_eV": {"Cr and Te at 400 eV": 10.78, "Cr_pv and Te at 400 eV": 12.84, "Cr_sv_GW and Te_sv_GW at 900 eV": 17.0}, "error_in_%": {"Cr and Te at 400 eV": -36.4, "Cr_pv and Te at 400 eV": -24.3, "Cr_sv_GW and Te_sv_GW at 900 eV": 0.2}}, {"distance_Å": 1.6, "all_electrons_eV": 9.226, "VASP_eV": {"Cr and Te at 400 eV": 6.493, "Cr_pv and Te at 400 eV": 7.713, "Cr_sv_GW and Te_sv_GW at 900 eV": 9.206}, "error_in_%": {"Cr and Te at 400 eV": -29.6, "Cr_pv and Te at 400 eV": -16.4, "Cr_sv_GW and Te_sv_GW at 900 eV": -0.2}}, {"distance_Å": 1.8, "all_electrons_eV": 0.66, "VASP_eV": {"Cr and Te at 400 eV": 0.185, "Cr_pv and Te at 400 eV": 0.485, "Cr_sv_GW and Te_sv_GW at 900 eV": 0.649}}, {"distance_Å": 2.0, "all_electrons_eV": -2.885, "VASP_eV": {"Cr and Te at 400 eV": -2.997, "Cr_pv and Te at 400 eV": -2.905, "Cr_sv_GW and Te_sv_GW at 900 eV": -2.876}}, {"distance_Å": 2.2, "all_electrons_eV": -4.053, "VASP_eV": {"Cr and Te at 400 eV": -4.093, "Cr_pv and Te at 400 eV": -4.024, "Cr_sv_GW and Te_sv_GW at 900 eV": -4.03}}]}, "run_times": ["a free atom's levels in PySCF, in r²SCAN and then Hartree–Fock, to choose its frozen core, 2 runs (1 atoms): 5 to 7 s each on 16 vCPUs (AMD EPYC).", "all-electron runs of a free atom in PySCF: a search of its configurations in r²SCAN, and then LDA, PBE0, ωB97M-V, Hartree–Fock, MP2 and CCSD(T), 2 runs (1 atoms): 27 to 67 s each on 16 vCPUs (AMD EPYC, Intel Xeon).", "all-electron runs of the pair at each distance in PySCF: a search of its configurations in r²SCAN, and then LDA, PBE0, ωB97M-V, Hartree–Fock, MP2 and CCSD(T) (2 atoms): 4,360 s on 32 vCPUs (AMD EPYC).", "a search of the pair's configurations, in all-electron Hartree–Fock in PySCF (2 atoms): 962 s on 16 vCPUs (AMD EPYC).", "all-electron runs of a free atom in PySCF, from each high-spin filling of its s and d orbitals: r²SCAN, LDA, PBE0, ωB97M-V, Hartree–Fock, MP2 and CCSD(T) (1 atoms): 72 s on 16 vCPUs (Intel Xeon).", "all-electron r²SCAN single points without spin in PySCF, of the pair and its atoms (2 atoms): 207 s on 16 vCPUs (AMD EPYC)."]}